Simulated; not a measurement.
{"formula": "SrPd2Ga3", "space_group": "Cmcm", "property": "Bader charges", "method": {"name": "r²SCAN, with Bader's analysis of the density", "program": "our DFT code", "known_error": "In our tests on over 100 crystals, our DFT code's and VASP's mean charges of an element differed by 0.01 e in the median, and by about 0.3 e at most, in perchlorates, where our DFT code's match a calculation with all the electrons."}, "notes": ["A Bader charge is not an oxidation state: in a salt it's usually smaller, and in an alloy it also counts how the atoms share the space.", "Our own script averages the atoms' charges, and gives any maximum of the density on a bond between two like atoms of a non-metal or metalloid to those atoms.", "Electrons between the atoms, as in an electride, count as an atom's unless the density has a maximum there."], "structure": {"cell": {"a": 10.253, "b": 8.09, "c": 5.556}, "sites": [["Sr", "4c", 0, 0.1638, 0.25], ["Pd", "8e", 0.291, 0, 0], ["Ga", "4c", 0, 0.5655, 0.25], ["Ga", "8g", 0.1829, 0.7804, 0.25]], "relaxed_in": "r²SCAN", "starting_structure": "a calculated one from the Alexandria database"}, "values": {"mean_charges_e": {"Sr": 1.37, "Pd": -0.78, "Ga": 0.06}, "mean_basin_volumes_Å3": {"Sr": 19.7, "Pd": 20.7, "Ga": 18.0}}, "ground_state": {"method": "r²SCAN", "program": "our DFT code", "energy_above_hull_meV_per_atom": 28, "magnetic_order": "none"}, "run_times": {"this_property": ["Our DFT code, r²SCAN single point with Bader charges (12 atoms, 360 k-points): 51 s on 4 vCPUs (AMD EPYC)."]}}